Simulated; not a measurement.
{"formula": "CuSb2", "space_group": "P-3m1", "property": "relaxed structure and formation energy", "method": {"name": "r²SCAN+rVV10", "program": "dft", "known_error": "On layered crystals in our tests, it missed measured formation enthalpies by 0.08 eV per atom and volumes by 1.9% on average. Its competing phases and elements may have used any of our builds. Put on one zero, their energies agreed within 0.13 meV per atom in nine of ten, but about one magnetic run in fifty ended in another state."}, "notes": ["A learned potential took the relaxation's first steps, and DFT finished it. No distortion of lower symmetry was looked for, except any that an order of spins or orbitals brings, so the crystal may be unstable against one.", "The values with spin–orbit coupling rest on a further run, with no atom moved. All the others leave it out.", "The hull is built from a list of measured and predicted phases of these elements, in the same method. Most of those were relaxed by a learned potential and then loosely by DFT, which in a few left the potential's cell as it was.", "In our tests the cohesive energies of 22 transition metals missed by 0.4 eV per atom on average, and a compound carries its elements' errors in proportion.", "The states at the Fermi level are averaged over about 0.1 eV.", "The formation energy is relative to fcc Cu and rhombohedral Sb."], "structure": {"cell": {"a": 3.986, "c": 4.902}, "sites": [["Cu", "1a", 0, 0, 0], ["Sb", "2d", "1/3", "2/3", 0.2562]], "relaxed_in": "r²SCAN+rVV10", "before_relaxation": {"source": "a calculated one from the Alexandria database", "space_group": "P-3m1", "cell": {"a": 4.063, "c": 4.865}, "sites": [["Cu", "1a", 0, 0, 0], ["Sb", "2d", "1/3", "2/3", 0.2589]]}}, "values": {"formation_energy_eV_per_atom": 0.109, "energy_above_hull_meV_per_atom": 109, "cohesive_energy_eV_per_atom": 3.13, "band_gap_eV": 0.0, "states_at_fermi_level_per_eV_per_atom": 0.43, "unenhanced_sommerfeld_coefficient_mJ_per_K2_per_mol_of_atoms": 1.02, "density_g_per_cm3": 7.56, "volume_Å3_per_atom": 22.48, "magnetic_order": "none", "formation_energy_with_spin_orbit_eV_per_atom": 0.11, "band_gap_with_spin_orbit_eV": 0.0, "states_at_fermi_level_with_spin_orbit_per_eV_per_atom": 0.44, "dimensions_of_bonding": 2, "is_polar": false, "nearest_neighbours_Å": {"Cu–Sb": 2.62}, "neighbours": {"Cu": "6 Sb at 2.62 Å [octahedron, angles 81 to 99°]", "Sb": "3 Cu at 2.62 Å [trigonal pyramid]"}, "shortest_distances_of_other_pairs_Å": {"Sb–Sb": 3.32, "Cu–Cu": 3.99}, "lowest_mixture_of_other_formulas": [{"formula": "Sb", "share_of_atoms": 0.667}, {"formula": "Cu", "share_of_atoms": 0.333}], "energy_above_that_mixture_meV_per_atom": 109}, "notes_on_the_results": {"notes": ["The strongest bonds, judged by their lengths, form layers, and the shortest contact between those is Sb–Sb at 3.32 Å.", "Another structure of this formula, one built by analogy with a form of AuSb₂, in space group Pa-3, lies 19 meV per atom below the crystal. That structure has a formation energy of 0.090 eV per atom and 22.0 Å³ per atom, and is listed with 12 atoms in its primitive cell. On its own mesh of k-points, that structure's gap is zero in r²SCAN+rVV10.", "No lower state came from starting with parallel spins."]}, "run_times": {"relaxation_and_ground_state": ["The learned potential PET-MAD, first guess at the structure, which DFT may not use (3 atoms): 15 s on 4 vCPUs (AMD EPYC).", "r²SCAN+rVV10 single point, 4 runs (3 atoms): from 7 s (525 k-points, light settings) to 13 s (525 k-points, spin-polarised, light settings) on 4 vCPUs (Intel Xeon), summing to 39 s.", "r²SCAN+rVV10 relaxation (3 atoms, 648 k-points, 8 steps): 20 s on 4 vCPUs (Intel Xeon).", "r²SCAN+rVV10 relaxation (3 atoms, 3,888 k-points, 6 steps): 16 s on 16 vCPUs (Intel Xeon).", "r²SCAN+rVV10 single point with band energies (3 atoms, 800 k-points, bands at 394 k-points): 16 s on 4 vCPUs (Intel Xeon).", "r²SCAN+rVV10 single point with density of states (3 atoms, 2,304 k-points): 19 s on 4 vCPUs (Intel Xeon).", "r²SCAN+rVV10+SOC single point with density of states (3 atoms, 2,304 k-points): 12 s on 16 vCPUs (Intel Xeon).", "Together these used 15 vCPU-minutes."]}}